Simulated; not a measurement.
{"property": "core-level binding energies and their shifts (XPS)", "surface": "bare GaAs(110)", "species": "What this step leaves on the surface.", "step": "Dissociative adsorption, on bare GaAs(110): SiMe₃(NMe₂) dissociates at its bond to NMe₂", "equation": "SiMe₃(NMe₂) → SiMe₃* + NMe₂*", "notation": "A star marks what is bound to the surface. Me is methyl and NMe₂ is dimethylamido.", "molecules": ["SiMe₃(NMe₂), (dimethylamino)trimethylsilane (DMATMS)"], "structure_from": "r²SCAN+rVV10 in our DFT code relaxed it, after a search with a learned potential. In that functional the step's energy is -0.58 eV, where a negative one is downhill. That doesn't show that the step occurs, and the product may have lower forms.", "series": ["Core levels after a step on several surfaces: SiMe₃(NMe₂) dissociates at its bond to NMe₂, changing the surface"], "slab": "The slab was cut from the bulk crystal, with 5 atomic layers and a bare, relaxed back. The lowest 2 are held. Here its cell has 30 Ga, 30 As, Si, 5 C, 15 H and N in all, on 1.35 nm², which makes 0.74 of the added species per nm².", "definition": "A binding energy is the energy that takes one electron out of that atom's core shell, with the other electrons relaxed and the nuclei held, as in the main line of an X-ray photoelectron spectrum (XPS). It counts from the clean face's vacuum level, with the substrate's own lines held where they are on the clean face, as spectra are aligned in practice. A measured spectrum counts from the sample's Fermi level, and so lies several eV lower, so it's the distances between the lines here, the substrate's included, that compare with one. A shift is this line less the other, so that a positive one is a higher binding energy. Its initial-state part is the change in the depth of the shell's Kohn–Sham level without a hole, and its final-state part is the rest, which is negative where the hole is better screened. Satellites, multiplets and vibrations are left out.", "method": "Plane-wave PAW DFT in VASP 6.6.1, in r²SCAN, HSE06 and PBEsol, all on that one structure, with a cutoff of 450 eV, real-space projectors, Gaussian smearing of 0.05 eV, a shifted 2×2 mesh, and the Coulomb kernel cut off across the vacuum. The PAW files are Ga_d, As_GW, Si_GW, C, H and N_GW. Each energy is the difference of two self-consistent total energies, with and without the hole (ΔSCF). The hole is spherical and has no spin, and the rest of the core is frozen. The runs have no spin. The electron leaves the slab. Our own classical correction turns the thin slab, with a hole in every cell, into a thick solid with one hole. It treats the hole as a charge in a layered dielectric (after Komsa and Pasquarello, Phys. Rev. Lett. 110, 095505, 2013), whose permittivity is the slab's own answer to a field in r²SCAN. With a hole the bands' fillings are held, with few or no empty bands, so VASP's warnings of too few bands and of their order are expected. The energy is minimised until a step gains under 3 meV, or for at most 16 steps (twice, if those still gain over 30), in PBEsol from the ground state's orbitals, and then in each other functional from the last one's. That aims at the state which grows out of the ground state, though where the hole pulls an empty level down, electrons can drift into it. HSE06 took one point of that mesh, plus r²SCAN's change from there to the whole mesh. Charges are Bader's, from critic2, and count the hole's own. They're only a rough guide to a shift, since a hole makes its atom's basin swell, and the border between two atoms of one element moves easily. So a species' gain of Bader electrons overstates what the hole draws from the slab, most of all where its atom is bonded to the surface. A bond here is a distance within about 0.4 Å of the sum of two covalent radii. For H that is 0.3 Å, so a line's fragment may be named without an H that bridges to the surface.", "scale": "The calculation gives only differences, so each functional is made to match one measured line of each element, which no shift depends on: Si 2p3/2 at 107.1 eV in SiH4 gas (our estimate from the 107.3 eV that Ozaki et al., 2016 give for Si 2p, which we take for the doublet's centre); N 1s at 405.52 eV in NH3 gas (as given by Jana and Herbert, 2023); C 1s at 290.84 eV in CH4 gas (as given by Wang and Chong, 2025); Ga 2p3/2 at 1116.4 eV from the Fermi level in gallium (as given by the X-Ray Data Booklet), with HSE06 made to match r²SCAN on GaMe3 gas instead; As 3d5/2 at 41.7 eV from the Fermi level in arsenic (as given by the X-Ray Data Booklet), with HSE06 made to match r²SCAN on AsH3 gas instead. ", "known_errors": "Our lab check was on bare and ended faces of Si, Ge, diamond and SiC, small organic molecules on Si and Ge, and bare III–V faces. r²SCAN missed 31 measured shifts between two lines of one element in one sample by 0.12 eV on average, or 25% of their mean size (HSE06 by 0.12 eV and PBEsol by 0.14 eV), and by 0.6 at most, and had the right sign in 24 of the 25 of 0.2 eV or more. It missed 6 distances between lines of unlike elements by 0.17 eV on average, or 0.06% (HSE06 by 0.16 eV and PBEsol by 0.24 eV), and by 0.3 at most. In a change of those from one species or surface to another it missed by 0.23 eV, or 25% of the changes' mean size. That met our own marks. It had no case like this one, with such a species on this sort of substrate, so these values' errors may be larger. The scale of Ga and As is set in a metallic crystal, and carries over to other materials less well. On such scales r²SCAN's binding energies of gases were off from measurements by -0.1 to +0.1 eV for Sn, -1.2 to -0.3 eV for Ti, -1.1 to -0.3 eV for Cr, +0.3 to +0.4 eV for Fe and +0.2 to +0.9 eV for Co (at most 0.3%), and no other element was tested. A distance between such a line and another element's has that error too, and shifts between like compounds should be surer. On the molecules by which we chose the PAW files, r²SCAN's shifts differed on average from those of all-electron PySCF, whose whole core relaxes, by 0.18 eV for Si (7%; 6 molecules; 0.11 eV in the final-state part alone), 0.04 eV for N (1%; 8 molecules; 0.02 eV in the final-state part alone), 0.05 eV for C (1%; 10 molecules; 0.03 eV in the final-state part alone), 0.04 eV for Ga (2%; 4 molecules; 0.29 eV in the final-state part alone) and 0.07 eV for As (3%; 3 molecules; 0.03 eV in the final-state part alone). In tests on a few insulators and semiconductors, a line moved by 0.03 eV on average and 0.16 at most with the holes twice as far apart, at the same coverage (21 holes, in PBEsol); by 0.03 eV on average and 0.10 at most with a thicker slab (9 holes, in PBEsol); by 0.01 eV on average and 0.08 at most with a finer k-mesh (15 holes, in PBEsol); by 0.03 eV on average and 0.13 at most with a cutoff of 600 eV and exact projectors (9 holes, in r²SCAN). Between our thin slabs of one compound, the distance of the substrate's own lines from each other varies by up to about 0.4 eV (0.7 in SrTiO₃). No shift of a surface species from a free molecule was checked against measurements, and such a one also has the error of the face's vacuum level. The lines are for this coverage, and include the field of the species in the other cells. In three PBEsol tests outside metals, a quarter of the coverage moved a line by 0.14 to 0.37 eV, or 14 to 27% of the species' change to the vacuum level. A line also depends on its structure: bonds 0.02 Å shorter moved one molecule's Hf 4f by 0.22 eV.", "substrate": {"about": "Its own lines are of a hole on one atom near the clean slab's middle, which is only 4 Å under its outermost atoms, moved by their initial-state shifts to the mean of that element's atoms there.", "binding_energy_eV": {"Ga 2p3/2": {"r²SCAN": 1121.82, "HSE06": 1121.84, "PBEsol": 1121.66}, "As 3d5/2": {"r²SCAN": 45.7, "HSE06": 45.74, "PBEsol": 45.76}}, "electronic_permittivity_in_the_slab's_middle_in_r²SCAN": 12.0, "change_of_the_vacuum_level_from_the_clean_face's_in_r²SCAN_eV": -0.48}, "lines": [{"line": "Si 2p3/2", "atom": "Si1", "which_is": "Si in C3H9Si, bonded to 3 C, and to As of the surface", "atoms_like_it_with_itself": 1, "bond_lengths_ang": {"C": [1.86, 1.87, 1.87], "surface As": [2.38]}, "height_over_the_clean_face's_outermost_heavy_atom_ang": 1.8, "binding_energy_eV": {"r²SCAN": 105.18, "HSE06": 105.18, "PBEsol": 105.14}, "shifts": [{"from": "free SiMe3(NMe2)'s Si bonded to N and 3 C", "eV": {"r²SCAN": -0.67, "HSE06": -0.7, "PBEsol": -0.71}, "initial-state_part_in_r²SCAN_eV": 1.31, "final-state_part_in_r²SCAN_eV": -1.98}], "in_r²SCAN": {"bader_charge_without_and_with_the_hole_e": [2.56, 1.39], "species'_gain_of_bader_electrons_with_the_hole": 0.84, "correction_for_the_hole's_images_already_included_eV": 2.47}}, {"line": "N 1s", "atom": "N2", "which_is": "N in C2H6N, bonded to 2 C, and to Ga of the surface", "atoms_like_it_with_itself": 1, "bond_lengths_ang": {"C": [1.44, 1.45], "surface Ga": [1.87]}, "height_over_the_clean_face's_outermost_heavy_atom_ang": 1.6, "binding_energy_eV": {"r²SCAN": 402.08, "HSE06": 402.04, "PBEsol": 402.26}, "shifts": [{"from": "free SiMe3(NMe2)'s N bonded to 2 C and Si", "eV": {"r²SCAN": -1.65, "HSE06": -1.73, "PBEsol": -1.62}, "initial-state_part_in_r²SCAN_eV": 0.58, "final-state_part_in_r²SCAN_eV": -2.23}], "in_r²SCAN": {"bader_charge_without_and_with_the_hole_e": [-1.28, -1.2], "species'_gain_of_bader_electrons_with_the_hole": 0.33, "correction_for_the_hole's_images_already_included_eV": 2.41}}, {"line": "C 1s", "atom": "C3", "which_is": "C in C3H9Si, bonded to 3 H and Si", "atoms_like_it_with_itself": 3, "bond_lengths_ang": {"H": [1.09, 1.09, 1.09], "Si": [1.87]}, "height_over_the_clean_face's_outermost_heavy_atom_ang": 2.3, "binding_energy_eV": {"r²SCAN": 288.98, "HSE06": 288.96, "PBEsol": 288.96}, "shifts": [{"from": "free SiMe3(NMe2)'s C bonded to 3 H and Si", "eV": {"r²SCAN": -0.7, "HSE06": -0.73, "PBEsol": -0.78}, "initial-state_part_in_r²SCAN_eV": 0.93, "final-state_part_in_r²SCAN_eV": -1.63}], "in_r²SCAN": {"bader_charge_without_and_with_the_hole_e": [-0.79, -1.4], "species'_gain_of_bader_electrons_with_the_hole": 0.31, "range_of_the_like_atoms'_initial-state_shifts_from_this_one_eV": [0.0, 0.16], "correction_for_the_hole's_images_already_included_eV": 2.57}}, {"line": "C 1s", "atom": "C4", "which_is": "C in C2H6N, bonded to 3 H and N", "atoms_like_it_with_itself": 2, "bond_lengths_ang": {"H": [1.09, 1.1, 1.1], "N": [1.45]}, "height_over_the_clean_face's_outermost_heavy_atom_ang": 2.4, "binding_energy_eV": {"r²SCAN": 289.73, "HSE06": 289.69, "PBEsol": 289.72}, "shifts": [{"from": "free SiMe3(NMe2)'s C bonded to 3 H and N", "eV": {"r²SCAN": -1.43, "HSE06": -1.48, "PBEsol": -1.42}, "initial-state_part_in_r²SCAN_eV": 0.26, "final-state_part_in_r²SCAN_eV": -1.69}], "in_r²SCAN": {"bader_charge_without_and_with_the_hole_e": [0.4, -0.75], "species'_gain_of_bader_electrons_with_the_hole": 0.21, "correction_for_the_hole's_images_already_included_eV": 2.55}}, {"line": "Ga 2p3/2", "atom": "Ga5", "which_is": "surface Ga bonded to 3 As, and to N of the species", "atoms_like_it_with_itself": 1, "bond_lengths_ang": {"As": [2.44, 2.51, 2.54], "species N": [1.87]}, "height_over_the_clean_face's_outermost_heavy_atom_ang": -0.1, "binding_energy_eV": {"r²SCAN": 1121.49, "HSE06": 1121.51, "PBEsol": 1121.35}, "shifts": [{"from": "the substrate's own line", "eV": {"r²SCAN": -0.33, "HSE06": -0.33, "PBEsol": -0.31}, "initial-state_part_in_r²SCAN_eV": -0.68, "final-state_part_in_r²SCAN_eV": 0.35}], "in_r²SCAN": {"bader_charge_without_and_with_the_hole_e": [1.01, 1.02], "correction_for_the_hole's_images_already_included_eV": 2.22}}, {"line": "As 3d5/2", "atom": "As6", "which_is": "surface As bonded to 3 Ga, and to Si of the species", "atoms_like_it_with_itself": 1, "bond_lengths_ang": {"Ga": [2.42, 2.48, 2.54], "species Si": [2.38]}, "height_over_the_clean_face's_outermost_heavy_atom_ang": -0.2, "binding_energy_eV": {"r²SCAN": 45.9, "HSE06": 45.95, "PBEsol": 45.94}, "shifts": [{"from": "the substrate's own line", "eV": {"r²SCAN": 0.2, "HSE06": 0.21, "PBEsol": 0.18}, "initial-state_part_in_r²SCAN_eV": -0.01, "final-state_part_in_r²SCAN_eV": 0.21}], "in_r²SCAN": {"bader_charge_without_and_with_the_hole_e": [-0.95, -0.94], "correction_for_the_hole's_images_already_included_eV": 2.2}}], "agreement_of_the_functionals": {"shifts_whose_sign_they_agree_on": 6, "shifts_whose_sign_they_disagree_on": 0, "their_mean_span": "0.06 eV, or 7% of the shifts' mean size"}, "clean_face's_top_atoms'_binding_energies_in_r²SCAN_eV": ["As bonded to 3 Ga, 0.0 Å deep: 45.49", "Ga bonded to 3 As, 0.7 Å deep: 1122.11"], "structure": {"about": "In Å, with z along the outward normal. The atoms with lines are numbered, and the rest of the species and the slab's nearest atoms follow.", "cell_ang": [[11.98, 0.0, 0.0], [0.0, 11.295, 0.0], [0.0, 0.0, 23.0]], "atoms": ["Si1 0.00 0.00 0.00", "N2 2.43 -3.17 -0.19", "C3 1.68 0.62 0.52", "C4 3.64 -3.35 0.59", "Ga5 2.48 -2.44 -1.91", "As6 0.28 -1.17 -2.06", "H 2.13 1.27 -0.24", "H 1.58 1.20 1.44", "H 2.37 -0.20 0.70", "C -1.18 1.44 -0.17", "H -1.41 1.85 0.82", "H -2.12 1.17 -0.65", "H -0.68 2.23 -0.74", "C -0.68 -1.23 1.23", "H -1.66 -1.60 0.92", "H -0.79 -0.74 2.20", "H -0.01 -2.08 1.35", "C 1.40 -4.08 0.24", "H 4.42 -2.65 0.27", "H 4.04 -4.37 0.52", "H 3.44 -3.14 1.65", "H 0.48 -3.93 -0.31", "H 1.19 -3.95 1.31", "H 1.69 -5.14 0.11", "Ga -1.87 -2.18 -2.51", "As 4.30 -0.82 -1.84", "Ga 0.25 0.31 -4.04", "Ga -1.80 3.53 -2.54", "As 2.25 -3.87 -3.96", "As 0.20 4.70 -1.89", "As -3.77 -0.93 -1.82", "Ga 2.22 3.54 -2.51", "As 4.21 4.72 -1.83", "Ga 6.21 -2.10 -2.50", "As -1.77 1.69 -4.08"]}, "run_times": ["the ground state of a slab in VASP, in PBEsol and then r²SCAN, with its answer to a field (82 atoms): 973 s on 16 vCPUs (AMD EPYC).", "the ground state of a slab in VASP, in PBEsol and then r²SCAN and then HSE06 (82 atoms): 1,322 s on 16 vCPUs (AMD EPYC).", "a core hole of a slab in VASP, in PBEsol and then r²SCAN, 6 runs (82 atoms): 348 to 633 s each on 16 vCPUs (AMD EPYC).", "a core hole of a slab in VASP, in PBEsol and then r²SCAN and then HSE06, 6 runs (82 atoms): 857 to 1,324 s each on 16 vCPUs (AMD EPYC, Intel Xeon)."]}